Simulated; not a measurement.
{"formula": "Rb4BeH6", "space_group": "Cm", "property": "spin–orbit splittings at the band edges", "method": {"name": "r²SCAN with spin–orbit coupling", "program": "dft", "known_error": "In our tests on 11 semiconductors with no atom heavier than tellurium, r²SCAN's split-off energies were typically 5% under the measured ones (in Carrier and Wei, arXiv:cond-mat/0403409), while its gaps are usually too narrow, and its spin splittings have had only one test against measurement (Sakano et al., arXiv:1205.3005)."}, "notes": ["The bands, and so the gap, were made self-consistent with spin–orbit coupling, with no atom moved.", "Coordinates of k are in the reciprocal axes of the conventional cell.", "The remaining notes are on the crystal's structure and ground state.", "The gap in r²SCAN is typically 20 to 30% too narrow, by our tests."], "structure": {"cell": {"a": 11.538, "b": 5.712, "c": 8.224, "beta": 118.99}, "sites": [["Rb", "2a", 0, 0, 0], ["Rb", "2a", 0.2129, 0, 0.7249], ["Rb", "2a", 0.4358, 0, 0.4993], ["Rb", "2a", 0.7425, 0, 0.1546], ["Be", "2a", 0.7426, 0, 0.5306], ["H", "2a", 0.2698, 0, 0.1002], ["H", "2a", 0.4916, 0, 0.8755], ["H", "2a", 0.7355, 0, 0.7041], ["H", "2a", 0.882, 0, 0.5674], ["H", "4b", 0.1759, 0.2919, 0.4214]], "relaxed_in": "r²SCAN", "starting_structure": "a calculated one from the Alexandria database"}, "values": {"r²SCAN_gap_without_the_coupling_eV": 3.63, "r²SCAN_gap_with_the_coupling_eV": 3.62, "valence_top_at": "near k = (0, 0.37, 0)", "conduction_bottom_at": "near k = (0.72, 0.38, −0.41)", "valence_spin_splitting_meV": 6, "conduction_spin_splitting_meV": 7}, "ground_state": {"method": "r²SCAN", "program": "dft", "energy_above_hull_meV_per_atom": 60, "magnetic_order": "none"}, "notes_on_the_results": {"notes": ["Without the coupling, neither edge is a threefold level that lies clear of the other bands, so no split-off energy is given.", "Spins at the valence edge: the band's two branches lie 6.0 meV apart. The edge is a valley away from the k-points at which time reversal makes them meet, so it has no linear coefficient.", "Spins at the conduction edge: the band's two branches lie 6.7 meV apart. The edge is a valley away from the k-points at which time reversal makes them meet, so it has no linear coefficient.", "The remaining notes are on the crystal's structure and ground state.", "The crystal's relaxation began in space group Cc with 22 atoms in the primitive cell, and ended within 0.03 Å of the higher symmetry of space group Cm."]}, "run_times": {"this_property": ["r²SCAN+SOC single point with band energies (11 atoms, 45 k-points, with a search for the band edges over many further k-points): 11 s on 16 vCPUs (AMD EPYC)."]}}